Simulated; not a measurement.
{"formula": "K2Si4O9", "space_group": "P6_3/m", "property": "relaxed structure and ground state", "method": {"name": "HSEsol", "program": "dft", "in_general": "The crystal is relaxed with density functional theory in a plane-wave PAW code, using HSEsol, a hybrid of PBEsol with a quarter of exact exchange at short range, with spin. DFT starts from a learned potential's guess (PET-MAD or PET-OMat) where that lies near the starting structure, and from the starting structure too where the guess goes far. A few collinear magnetic orders are tried wherever a moment survives, and the relaxation keeps the starting symmetry unless such an order lowers it. All this is at 0 K, for perfectly ordered crystals, without zero-point energy, spin–orbit coupling, a Hubbard U or long-range dispersion forces. Here r²SCAN relaxes each crystal first and searches its magnetic orders. HSEsol then relaxes it again on a coarser k-mesh, and its energy is corrected to the usual mesh by the change that r²SCAN shows between the two. In HSE06, where we tested it, that leaves an error of about 2 meV per atom in an insulator, and up to 20 in a metal. Where both functionals give a crystal no moments and a gap of over 0.15 eV, and r²SCAN shows that the coarser mesh displaces its structure, that is corrected in the same way.", "caveats": ["HSEsol keeps HSE06's screening length, which HSE06's authors chose partly by its agreement with 13 solids' measured band gaps, and this crystal may have been among them."]}, "structure": {"cell": {"a": 6.571, "c": 9.494}, "sites": [["K", "4f", "1/3", "2/3", 0.0569], ["Si", "2b", 0, 0, 0], ["Si", "6h", 0.3647, 0.1303, 0.25], ["O", "6h", 0.4902, 0.4174, 0.25], ["O", "12i", 0.0202, 0.7891, 0.606]], "relaxed_in": "HSEsol", "starting_structure": "a measured one from the Crystallography Open Database", "before_relaxation": {"space_group": "P6_3/m", "cell": {"a": 6.612, "c": 9.51}, "sites": [["K", "4f", "1/3", "2/3", 0.0578], ["Si", "2b", 0, 0, 0], ["Si", "6h", 0.3653, 0.1319, 0.25], ["O", "6h", 0.4915, 0.4181, 0.25], ["O", "12i", 0.023, 0.7909, 0.6061]]}}, "values": {"volume_Å3_per_atom": 11.83, "density_g_per_cm3": 3.13, "formation_energy_eV_per_atom": -2.825, "band_gap_eV": 6.63, "least_direct_gap_eV": 6.99, "magnetic_order": "none"}, "measured": ["Measured at an unlisted temperature: a = 6.612 Å and c = 9.510 Å (Swanson and Prewitt, American Mineralogist 68, 581, 1983; COD 9000877). That crystal was made under high pressure. The relaxed volume is 1.4% smaller. In the measured cell, the relaxed fractional coordinates put every atom within 0.02 Å of its measured place."], "notes_on_the_results": {"notes": ["Relaxed K₂Si₄O₉: space group P6_3/m, 30 atoms in the primitive cell, 11.83 Å³ per atom, 3.13 g/cm³", "Neighbours: K has 12 O at 2.76 to 3.28 Å. Si1 has 6 O at 1.77 Å [SiO₆ octahedron]. Si2 has 4 O (2 at 1.59, 1 at 1.64 and 1 at 1.65 Å) [SiO₄ tetrahedron, angles 104 to 119°]. O1 has 2 Si at 1.64 and 1.65 Å (134° apart) and 4 K (2 at 2.97 and 2 at 3.28 Å). O2 has 2 Si at 1.59 and 1.77 Å (141° apart) and 2 K at 2.76 and 2.99 Å. The shortest Si–Si distance is 3.03 Å, K–Si 3.40 Å and K–K 3.67 Å.", "Formation energy: −2.825 eV per atom, from bcc K (space group Im-3m), Si (space group Fd-3m) and O₂ molecules.", "Magnetism: no moments.", "r²SCAN had relaxed the crystal to 12.04 Å³ per atom.", "Band gap (HSEsol): 6.63 eV, indirect, from M to Γ. The least direct gap is 6.99 eV, at Γ. On this structure r²SCAN's gap is 5.67 eV, and its least direct gap is 6.00 eV."]}, "run_times": {"this_calculation": ["The learned potential PET-MAD, first guess at the structure, which DFT may not use (30 atoms): 11 s on 4 vCPUs (AMD EPYC).", "r²SCAN single point, 2 runs (30 atoms): 6 s (18 k-points) and 12 s (48 k-points, spin-polarised) on 4 vCPUs (AMD EPYC).", "r²SCAN single point, 2 runs (30 atoms, 144 k-points): 7 to 17 s each on 16 vCPUs.", "r²SCAN relaxation (30 atoms, 48 k-points, 4 steps): 14 s on 4 vCPUs (Intel Xeon 6975P-C).", "HSEsol relaxation (30 atoms, 18 k-points, 6 steps): 2.1 min on 16 vCPUs (AMD EPYC).", "r²SCAN single point with band energies, 2 runs (30 atoms, 48 k-points): 8 s (bands at 59 k-points) and 17 s (bands at 24 k-points) on 16 vCPUs.", "HSEsol single point with band energies (30 atoms, 18 k-points, bands at 1 k-point): 25 s on 16 vCPUs (AMD EPYC).", "Together these used 56 vCPU-minutes."]}}